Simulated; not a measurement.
{"formula": "Y3InO6", "space_group": "R-3", "property": "point defect", "of": {"defect": "interstitial Y"}, "method": {"name": "HSE06 supercell at one k-point, with the atoms held where r²SCAN left them after a search in PBEsol, and corrected for its size", "program": "VASP 6.6.1, with our DFT code for the band gap and the permittivities, and pydefect 0.10.1 for the correction", "known_error": "This sort of defect wasn't checked systematically, but donors' levels deeper than 0.1 eV were 0.3 eV from measured ones on average, and anion vacancies' 0.5 eV."}, "notes": ["Charges from +3 to −1 were calculated, in a supercell of 60 atoms whose images lie 9.5 Å apart. There, at one mean-value k-point, away from Γ, VASP relaxed twelve defect structures with PBEsol, and then, with r²SCAN, the best at each charge that the defect held. A relaxation stops, often at its first step in the second functional, once it is predicted to gain under 4 meV more in the first or 8 meV in the second, and that gain is counted. One that runs out of steps may have up to 50 meV left. The size correction (after Kumagai and Oba) uses a static permittivity of 10.5 to 12.1 by axis.", "Each charge's spin was chosen at a k-point that splits degenerate levels, and in PBEsol unless another came close there, so a higher one may be the true one. Only its likeliest places were calculated, so a lower one may have been missed. Only the nearest neighbours are listed, so longer bonds may be left out.", "The remaining notes are on the crystal's structure and ground state.", "The gap in r²SCAN is typically 20 to 30% too narrow, by our tests."], "caution": "Some of these results are doubtful; see the notes after them.", "values": {"host_band_gap_eV": 5.2, "stable_charges": [3, 1, 0, -1], "further_charges_may_be_stable": true, "transition_levels": [{"charges": "+3/+1", "above_valence_band_eV": 2.99, "below_conduction_band_eV": 2.21}, {"charges": "+1/0", "above_valence_band_eV": 4.29, "below_conduction_band_eV": 0.91}, {"charges": "0/-1", "above_valence_band_eV": 4.76, "below_conduction_band_eV": 0.44}]}, "structure": {"cell": {"a": 9.52, "c": 11.063}, "sites": [["Y", "18f", 0.0407, 0.2665, 0.2065], ["In", "3a", 0, 0, 0], ["In", "3b", 0, 0, 0.5], ["O", "18f", 0.0267, 0.2136, 0.4028], ["O", "18f", 0.028, 0.1872, 0.8752]], "relaxed_in": "r²SCAN", "starting_structure": "a calculated one from the Alexandria database"}, "ground_state": {"method": "r²SCAN", "program": "our DFT code", "energy_above_hull_meV_per_atom": 9, "magnetic_order": "none"}, "notes_on_the_results": {"notes": ["VASP then ran HSE06 on five of the defect's structures and on the perfect cell, with the atoms held. Those are the states that were stable in r²SCAN or might become so, and the hybrid hasn't tested any other charge. The valence-band top is the perfect cell's highest level, moved by r²SCAN's step from its k-point to the true top, and the gap of 5.2 eV is HSE06's by our DFT code.", "As the Fermi level rises through the gap, the defect's charge goes from +3 to +1, then 0, then −1. (+3/+1) lies 2.99 eV above the valence-band top and 2.21 eV below the conduction-band bottom. It takes more than one electron at once, but there the charge +2 lies 0.10 eV higher, so near that a negative U isn't shown. (+1/0) lies 4.29 eV above the valence-band top and 0.91 eV below the conduction-band bottom. (0/−1) lies 4.76 eV above the valence-band top and 0.44 eV below the conduction-band bottom.", "Counting from the valence-band top, the study from r²SCAN's energies, in the same gap, has (+3/+1) at 2.94 eV; (+1/0) at 4.25 eV; (0/−1) at 4.78 eV.", "At a charge of +3, it has 6 O at 2.16 to 2.34 Å. At a charge of +1, it has 6 O at 2.16 to 2.52 Å, and one In atom has moved 1.6 Å away from it. At a charge of 0, with one unpaired electron and 66% of the atoms' spin on one In and one Y, it has 6 O at 2.18 to 2.60 Å, and one In atom has moved 1.3 Å away from it. At a charge of −1, it has 6 O at 2.20 to 2.66 Å, and one In atom has moved 1.2 Å away from it.", "HSE06 often makes so wide a gap too narrow, by a few tenths of an eV or, in the widest, by over 2 eV, so levels may lie further from one edge or both than is given, and one just inside the true gap may be missed.", "The remaining notes are on the crystal's structure and ground state.", "Learned potentials relaxed some other structures of this formula and put them higher, and DFT didn't calculate them, so one may still be lower."]}, "run_times": {"this_property": ["Our DFT code, r²SCAN single point (20 atoms, 32 k-points): 5 s on 4 vCPUs (AMD EPYC 9R45).", "Our DFT code, HSE06 single point with band energies (20 atoms, 3×3×3 k-mesh, bands at 2 k-points): 82 s on 16 vCPUs (AMD EPYC).", "Our DFT code, r²SCAN single point with band energies (20 atoms, 81 k-points, bands at 4 k-points): 15 s on 4 vCPUs (Intel Xeon Platinum 8259CL).", "Our DFT code, r²SCAN DFPT Γ-point phonons, permittivity and Born charges with their ground state (20 atoms, 32 k-points, further k-points of its own for the field's response): 24 s on 16 vCPUs (AMD EPYC).", "pydefect, finite-size charge corrections, 18 runs: 1 to 2 s each on 4 vCPUs, summing to 35 s.", "Its runs, timed or not, include those on the perfect crystal, and the semilocal search for the defect's structures."]}}